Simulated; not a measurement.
{"material": "amorphous SiO₂/largely crystalline HfO₂ with an oxide layer of 75% Ca and 25% W", "family": "dipole layers between amorphous silica and largely crystalline hafnia", "design": {"dopant": "W", "codopant": "Ca", "share": 75}, "added_cations_1e14_per_cm2": {"Ca": 5.44, "W": 1.81}, "method": "Learned potentials made this structure. NEP89 quenched the two films, and PET-MAD relaxed them, and then, with every mass set to 25 u, melted the middle of the stack at 5000 K, held it at 3200 K for 4.5 ps, cooled it to 1400 K in 9 ps and then to 100 K, and relaxed it. r²SCAN at 500 eV (PAW, Γ point, dipole correction) then relaxed it for up to 12 steps, towards 0.12 eV/Å. Atoms tagged 0 stayed where the potentials put them, and those tagged 2 moved as one body. The undoped stacks' and crystalline oxides' values were calculated beforehand in the DFT code, with the same PAW files. A threshold shift is the vacuum step of a blank, which is the same stack with a layer of HfO₂, less this stack's.", "check_against_measurements": "This method missed its check: for six elements, differences between mean shifts were 0.32 V off, where 0.25 was allowed and predicting no change gives 0.44. That supports a large change's direction, and not its size. The other quantities are unchecked. No measured shift was compared for Ca. No measured shift was compared for W.", "limits": "There is no silicon channel, gate metal or fixed charge, and the layer was put at the interface by hand. The potentials have no explicit long-range electrostatics. PET-MAD's energies favour large dipoles more than r²SCAN's do, so it probably exaggerates differences between layers. The slab's free faces can set its gap. The melt's height is fixed by an assumed volume for each oxide, which the added thickness mostly repeats.", "note": "This is one small glass. Its step scatters from glass to glass by 0.6 to 1.2 V, depending on the layer, so only the mean of many is a prediction. A state's shares are as the DFT code divides it among the atoms, and another division would give other shares.", "zero_of_the_shifts": "The blank only adds HfO₂ to HfO₂, which should shift nothing, yet its vacuum step lies 0.26 ± 0.05 V from that of the stack with no layer, for an unknown cause. So the zero of these shifts is unsure by about that much, and those from the blank were mostly more negative than the measured ones.", "threshold_shift_of_all_cells_V": {"mean": -0.67, "standard_error": 0.084, "cells": 128, "mean_from_the_stack_with_no_layer": -0.406}, "r2SCAN": {"vacuum_step_hafnia_less_silica_eV": -1.114, "slab_gap_eV": 3.802, "highest_filled_state_shares": {"O": 0.94, "Si": 0.04, "Hf": 0.0, "W": 0.01, "Ca": 0.02}, "lowest_empty_state_shares": {"O": 0.42, "Si": 0.0, "Hf": 0.05, "W": 0.52, "Ca": 0.02}, "threshold_shift_V": 0.098, "largest_force_left_eV_per_angstrom": 0.149, "dopants": {"Ca": {"effective_coordination_number": 5.03, "oxygen_bond_angstrom": 2.354, "share_of_its_oxygens_on_Si": 0.62, "share_of_its_oxygens_on_Hf": 0.25}, "W": {"effective_coordination_number": 3.98, "oxygen_bond_angstrom": 1.799, "share_of_its_oxygens_on_Si": 0.0, "share_of_its_oxygens_on_Hf": 0.25}}, "Si_O_Si_bridges": 43, "oxygens_on_one_Si": 10, "O_O_bonds": 0}, "structure_from_the_learned_potentials": {"cell_angstrom": [10.5, 10.5, 29.0], "elements": "O Si O O O Si Si Si Si O O Si O O O O Si O O O O O O Si O Si O O O O O Si O O O O Si O O Si O O Si O Si Si O O O Si Si Si Si O Si Si O Si O O O Si Si O O O O O O O O O O Hf O O O Hf Hf Hf O O O Hf O O O O Hf Hf Hf Hf O Hf Hf O O O O O Hf Hf O O O Hf Hf Hf O O O O O O O Hf O O O O O O O Hf O O Hf Hf Hf O O Hf O O O O Hf O O O O O O Hf O O W Ca W O Ca O Ca O O O Ca O O Ca O O Ca O", "tags": "10011101111111000001100011010111011110101011100001010001110100000111000122221112212121111111212211222121222122221112111221121212211122112211221211111111111111111111", "positions_angstrom": [[4.371, 9.284, 11.901], [4.524, 10.298, 5.795], [1.972, 4.996, 6.341], [3.486, 0.128, 9.837], [1.492, 4.199, 10.066], [3.709, 3.017, 12.158], [3.104, 3.962, 6.911], [10.476, 6.735, 12.159], [5.772, 8.999, 11.052], [0.964, 8.818, 10.099], [8.478, 3.046, 16.191], [0.8, 9.283, 11.684], [4.043, 1.416, 12.226], [7.244, 2.215, 9.529], [4.598, 0.019, 7.433], [3.506, 0.895, 5.132], [0.924, 6.164, 6.806], [7.426, 4.479, 6.188], [9.435, 8.549, 8.505], [0.835, 5.337, 12.425], [6.512, 10.47, 11.055], [1.912, 10.171, 6.737], [0.801, 6.593, 8.376], [9.848, 1.529, 6.139], [1.194, 7.815, 12.49], [7.573, 6.87, 16.054], [3.828, 8.836, 5.571], [7.992, 1.767, 11.953], [4.62, 3.964, 6.244], [7.584, 4.278, 10.978], [3.374, 5.966, 10.779], [0.057, 7.688, 9.347], [3.237, 8.404, 8.09], [8.21, 3.855, 13.555], [4.759, 0.342, 15.496], [5.159, 3.438, 16.531], [3.474, 0.084, 11.48], [7.57, 10.186, 7.388], [9.98, 3.311, 11.583], [2.565, 8.672, 6.615], [9.864, 9.674, 12.17], [9.697, 3.078, 6.546], [8.443, 3.306, 12.042], [6.952, 7.761, 14.892], [8.716, 4.252, 15.153], [2.15, 1.126, 6.015], [9.974, 0.565, 7.452], [9.91, 5.659, 6.422], [6.497, 2.114, 6.775], [3.106, 4.655, 9.948], [7.138, 0.727, 6.205], [7.622, 0.997, 10.553], [8.919, 4.444, 6.894], [8.658, 4.427, 8.513], [4.135, 9.626, 8.718], [7.37, 3.829, 9.36], [5.347, 8.836, 9.481], [0.941, 3.957, 11.525], [6.092, 4.233, 8.39], [1.966, 10.354, 12.0], [2.488, 2.455, 6.911], [8.942, 10.105, 8.271], [6.124, 3.7, 6.847], [1.508, 7.546, 6.132], [8.492, 1.073, 5.36], [6.596, 7.878, 11.794], [8.774, 0.212, 9.756], [9.966, 6.799, 10.613], [3.309, 4.565, 8.376], [6.03, 0.002, 5.259], [0.724, 1.404, 5.282], [3.953, 3.404, 10.602], [3.557, 2.7, 22.05], [5.307, 3.816, 22.331], [0.06, 5.226, 21.849], [5.301, 5.187, 23.8], [1.694, 6.509, 19.457], [7.036, 0.268, 19.729], [7.098, 5.385, 19.766], [7.06, 1.233, 23.441], [7.058, 10.477, 21.859], [3.506, 4.113, 18.47], [1.806, 10.437, 23.813], [5.282, 2.818, 18.565], [7.055, 7.95, 22.042], [4.02, 6.485, 17.765], [1.82, 9.412, 20.199], [10.236, 9.48, 17.954], [5.309, 7.967, 18.482], [3.487, 0.166, 19.752], [0.119, 5.357, 19.785], [1.794, 2.807, 18.382], [3.546, 5.227, 21.85], [8.756, 2.846, 18.34], [8.811, 3.815, 22.334], [8.804, 5.19, 23.801], [3.601, 1.578, 18.226], [5.378, 4.087, 20.212], [8.813, 10.438, 23.811], [5.308, 10.438, 23.814], [5.305, 9.068, 22.341], [3.448, 5.624, 19.746], [3.554, 10.476, 21.857], [10.477, 1.506, 17.729], [0.06, 2.7, 22.052], [3.551, 6.478, 23.435], [1.808, 3.818, 22.338], [0.099, 0.074, 19.668], [0.059, 10.478, 21.853], [0.054, 7.952, 22.045], [5.311, 2.38, 23.861], [1.8, 7.63, 23.864], [8.777, 4.072, 20.212], [5.392, 6.625, 19.942], [5.315, 1.306, 20.041], [3.559, 1.231, 23.441], [6.929, 1.591, 18.066], [6.87, 6.891, 17.579], [2.235, 3.412, 16.504], [1.81, 2.38, 23.868], [5.305, 7.628, 23.863], [0.11, 1.612, 14.858], [4.292, 4.051, 13.213], [7.052, 6.481, 23.43], [0.011, 4.032, 18.282], [7.05, 5.226, 21.845], [3.685, 4.794, 16.467], [8.806, 9.068, 22.337], [0.06, 1.229, 23.441], [1.679, 1.35, 19.804], [8.84, 1.331, 19.751], [8.718, 8.248, 18.35], [7.062, 2.701, 22.047], [8.801, 7.63, 23.862], [3.033, 8.572, 15.315], [1.778, 4.049, 20.214], [1.803, 9.068, 22.338], [3.553, 7.951, 22.051], [7.098, 4.102, 18.31], [10.164, 4.879, 15.136], [1.804, 5.188, 23.812], [8.809, 2.381, 23.868], [8.827, 9.295, 20.188], [0.054, 6.482, 23.435], [7.539, 5.366, 15.422], [9.084, 7.339, 16.505], [10.26, 0.366, 16.035], [0.634, 7.015, 15.281], [3.405, 9.994, 16.241], [8.476, 0.238, 15.811], [7.15, 6.201, 13.03], [2.006, 3.057, 12.376], [3.244, 6.368, 12.885], [3.857, 9.388, 17.961], [6.981, 9.295, 18.285], [5.186, 9.263, 20.155], [6.59, 1.742, 15.776], [2.618, 5.678, 15.022], [1.899, 0.408, 16.36], [1.348, 3.588, 14.559], [8.896, 6.562, 19.462], [0.113, 9.326, 15.176], [8.556, 9.132, 13.813], [9.317, 6.902, 13.243]]}, "structure_after_r2SCAN": {"cell_angstrom": [10.5, 10.5, 29.0], "elements": "O Si O O O Si Si Si Si O O Si O O O O Si O O O O O O Si O Si O O O O O Si O O O O Si O O Si O O Si O Si Si O O O Si Si Si Si O Si Si O Si O O O Si Si O O O O O O O O O O Hf O O O Hf Hf Hf O O O Hf O O O O Hf Hf Hf Hf O Hf Hf O O O O O Hf Hf O O O Hf Hf Hf O O O O O O O Hf O O O O O O O Hf O O Hf Hf Hf O O Hf O O O O Hf O O O O O O Hf O O W Ca W O Ca O Ca O O O Ca O O Ca O O Ca O", "tags": "10011101111111000001100011010111011110101011100001010001110100000111000122221112212121111111212211222121222122221112111221121212211122112211221211111111111111111111", "positions_angstrom": [[4.305, 9.213, 11.859], [4.524, 10.298, 5.795], [1.972, 4.996, 6.341], [3.406, 0.072, 9.833], [1.506, 4.297, 9.96], [3.518, 2.949, 12.229], [3.104, 3.962, 6.911], [10.184, 6.584, 12.03], [5.736, 9.024, 11.015], [0.938, 8.719, 10.111], [8.341, 2.897, 15.774], [0.621, 9.169, 11.67], [3.846, 1.346, 12.188], [7.237, 2.202, 9.486], [4.598, 0.019, 7.433], [3.506, 0.895, 5.132], [0.924, 6.164, 6.806], [7.426, 4.479, 6.188], [9.435, 8.549, 8.505], [0.407, 5.128, 12.266], [6.375, 10.53, 11.017], [1.912, 10.171, 6.737], [0.801, 6.593, 8.376], [9.848, 1.529, 6.139], [0.897, 7.649, 12.442], [7.144, 6.708, 15.626], [3.828, 8.836, 5.571], [7.89, 1.741, 11.93], [4.62, 3.964, 6.244], [7.53, 4.267, 10.914], [3.377, 6.051, 10.809], [0.01, 7.65, 9.318], [3.237, 8.404, 8.09], [8.436, 3.869, 13.308], [4.608, 0.243, 15.009], [5.081, 3.159, 15.998], [3.336, -0.009, 11.469], [7.57, 10.186, 7.388], [9.905, 3.084, 11.118], [2.565, 8.672, 6.615], [9.661, 9.581, 12.021], [9.697, 3.078, 6.546], [8.473, 3.234, 11.849], [6.238, 7.451, 14.555], [8.559, 4.241, 14.94], [2.15, 1.126, 6.015], [9.974, 0.565, 7.452], [9.91, 5.659, 6.422], [6.497, 2.114, 6.775], [3.122, 4.733, 9.969], [7.138, 0.727, 6.205], [7.557, 0.979, 10.52], [8.919, 4.444, 6.894], [8.658, 4.427, 8.513], [4.135, 9.626, 8.718], [7.366, 3.812, 9.313], [5.35, 8.831, 9.448], [0.8, 3.87, 11.292], [6.092, 4.233, 8.39], [1.868, 10.139, 12.044], [2.488, 2.455, 6.911], [8.942, 10.105, 8.271], [6.124, 3.7, 6.847], [1.508, 7.546, 6.132], [8.492, 1.073, 5.36], [6.635, 7.957, 11.736], [8.712, 0.184, 9.752], [9.794, 6.734, 10.469], [3.309, 4.565, 8.376], [6.03, 0.002, 5.259], [0.724, 1.404, 5.282], [3.932, 3.517, 10.758], [3.356, 2.528, 21.449], [5.106, 3.645, 21.73], [-0.141, 5.055, 21.249], [5.099, 5.016, 23.199], [1.533, 6.286, 18.789], [6.806, 0.063, 19.137], [6.892, 5.244, 19.154], [6.859, 1.062, 22.84], [6.857, 10.305, 21.258], [3.334, 3.881, 17.78], [1.605, 10.265, 23.212], [5.105, 2.623, 17.975], [6.853, 7.779, 21.441], [3.925, 6.226, 17.134], [1.62, 9.227, 19.604], [10.073, 9.22, 17.397], [5.066, 7.756, 17.92], [3.291, -0.03, 19.165], [-0.029, 5.157, 19.186], [1.653, 2.612, 17.774], [3.344, 5.056, 21.249], [8.568, 2.638, 17.883], [8.61, 3.643, 21.733], [8.603, 5.018, 23.2], [3.435, 1.32, 17.59], [5.133, 3.945, 19.597], [8.611, 10.266, 23.21], [5.106, 10.266, 23.213], [5.104, 8.896, 21.74], [3.298, 5.372, 19.098], [3.353, 10.304, 21.256], [10.241, 1.26, 17.2], [-0.142, 2.528, 21.451], [3.35, 6.307, 22.834], [1.607, 3.646, 21.737], [-0.088, -0.122, 19.078], [-0.142, 10.306, 21.252], [-0.148, 7.78, 21.444], [5.11, 2.208, 23.26], [1.599, 7.459, 23.264], [8.592, 3.909, 19.63], [5.154, 6.471, 19.418], [5.106, 1.132, 19.465], [3.358, 1.059, 22.84], [6.77, 1.379, 17.516], [6.686, 6.601, 17.229], [2.101, 3.156, 15.85], [1.609, 2.208, 23.267], [5.104, 7.456, 23.262], [-0.113, 1.521, 14.313], [4.059, 3.753, 13.498], [6.851, 6.309, 22.829], [-0.136, 3.767, 17.743], [6.849, 5.054, 21.245], [3.571, 4.476, 15.677], [8.604, 8.896, 21.736], [-0.142, 1.057, 22.84], [1.493, 1.168, 19.187], [8.641, 1.117, 19.245], [8.504, 8.08, 17.803], [6.86, 2.529, 21.446], [8.6, 7.458, 23.261], [2.856, 8.555, 14.728], [1.649, 3.856, 19.607], [1.602, 8.896, 21.737], [3.352, 7.779, 21.45], [6.908, 3.887, 17.788], [9.919, 5.001, 15.2], [1.603, 5.016, 23.211], [8.608, 2.209, 23.267], [8.6, 9.103, 19.599], [-0.148, 6.31, 22.834], [7.239, 5.194, 15.026], [8.594, 7.44, 15.818], [10.06, 0.264, 15.48], [0.483, 7.024, 15.11], [3.22, 9.946, 15.728], [8.275, 0.072, 15.255], [6.854, 5.992, 12.671], [1.828, 3.002, 12.216], [3.139, 7.007, 12.829], [3.604, 9.17, 17.384], [6.74, 9.081, 17.693], [4.973, 9.099, 19.565], [6.47, 1.592, 15.194], [2.351, 5.67, 14.569], [1.694, 0.328, 15.824], [0.877, 3.659, 14.214], [8.778, 6.355, 18.823], [-0.032, 9.22, 14.683], [8.22, 8.878, 13.537], [8.961, 6.744, 13.02]]}, "run_times": ["melt and quench of 2 cells with the learned potential PET-MAD, 64 runs (164 atoms): 2,000 to 4,723 s each on 4 vCPUs (AMD EPYC, Intel Xeon).", "r²SCAN relaxation, 128 runs (164 atoms): 108 to 701 s each on 16 vCPUs (AMD EPYC, Intel Xeon).", "HSE06 single point, 4 runs (164 atoms): 412 to 460 s each on 16 vCPUs (AMD EPYC)."]}